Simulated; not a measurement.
{"formula": "Ta3W", "space_group": "Cmmm", "property": "surface energy and work function", "of": {"face": "(1 1 1)", "terminations": ["Ta, with Ta at 0.62 Å and Ta at 1.24 Å beneath it as cut", "W, with Ta at 0.66 Å beneath it as cut"]}, "method": {"name": "r²SCAN on a slab", "program": "dft", "known_error": "In our r²SCAN tests, work functions were 0.2 eV too low on average and up to 0.7 (37 faces of 16 crystals), and five elements' mean surface energies within 21% of measurement; compounds' are untested."}, "notes": ["The surface stress is rough: in our test on one face of a metal, it went from 0.8 to 1.9 N/m with the mesh and the thickness.", "The slab's two sides differ, so its energy and stress are their means, and any pair of numbers is in the order of the terminations.", "The slab is bare and stoichiometric. A learned potential (PET-OMat) chose its cut and starting positions, from which r²SCAN relaxed it, with its middle held. A reconstruction may have been missed, and no other thickness was tried.", "The values leave out spin–orbit coupling."], "caution": "The crystal's structure or ground state is in some doubt; see the notes after the results.", "structure": {"cell": {"a": 3.248, "b": 4.663, "c": 9.199}, "sites": [["Ta", "2a", 0, 0, 0], ["Ta", "4l", 0, 0.5, 0.2578], ["W", "2d", 0, 0, 0.5]], "relaxed_in": "r²SCAN", "starting_structure": "a calculated one from the Alexandria database", "slab": {"atoms": 24, "thickness_A": 15.4, "surface_cell": {"a": 2.84, "b": 9.63, "gamma": 84.1}}}, "values": {"mean_surface_energy_J_per_m2": 3.03, "work_function_eV": [4.31, 4.55], "mean_tensile_surface_stress_averaged_over_directions_N_per_m": 3.2, "outer_atoms_move_out_from_slab_middle_A": [{"Ta": -0.16}, {"W": -0.3}]}, "ground_state": {"method": "r²SCAN", "program": "dft", "energy_above_hull_meV_per_atom": 39, "magnetic_order": "none"}, "notes_on_the_results": {"notes": ["The cut breaks 36.7 Ta–Ta (2.84 to 3.33 Å), 14.7 Ta–W (2.76 to 3.22 Å) and 7.3 W–W (2.84 to 3.25 Å) bonds per nm², for the two new faces together.", "Another cut of this face gives 3.02 J/m².", "The remaining notes are on the crystal's structure and ground state.", "The crystal lies 39 meV per atom above another structure of this formula, one from Alexandria in space group Immm."]}, "run_times": {"this_property": ["The learned potential PET-OMat, first guess at the structure, which DFT may not use (4 atoms): 9 s on 4 vCPUs (AMD EPYC).", "The learned potential PET-OMat, screening and relaxations of candidate slabs, 3 runs (at most 112 atoms): from 29 s (1 face) to 55 s (13 faces) on 16 vCPUs, summing to 1.9 min.", "r²SCAN relaxation in a fixed cell, 5 runs (cell with vacuum): from 13 s (8 atoms, 169 k-points, 6 steps) to 2.1 min (48 atoms, 26 k-points, 6 steps) on 16 vCPUs, summing to 5.5 min.", "r²SCAN single point, 4 runs: from 29 s (4 atoms, 3,200 k-points) to 71 s (4 atoms, 3,120 k-points) on 4 vCPUs (AMD EPYC), summing to 3.2 min.", "r²SCAN single point, 6 runs: from 15 s (8 atoms, 1,500 k-points) to 1.7 min (48 atoms, 60 k-points, cell with vacuum) on 16 vCPUs (AMD EPYC), summing to 6.0 min.", "Together these used 3.8 vCPU-hours.", "These runs were for 5 cuts of its faces together."]}}